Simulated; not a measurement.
{"formula": "KYbSiS4", "space_group": "P2_1", "property": "relaxed structure and ground state", "method": {"name": "BEEF-vdW", "program": "VASP 6.6.1", "in_general": "The crystal is relaxed with density functional theory in VASP, a plane-wave PAW code, using BEEF-vdW, a nonlocal van der Waals functional that was trained on molecules, solids and surfaces, with spin. DFT starts from a learned potential's guess (PET-MAD or PET-OMat) where that lies near the starting structure, and from the starting structure too where the guess goes far. A few collinear magnetic orders are tried wherever a moment survives, and the relaxation keeps the starting symmetry unless such an order lowers it. All this is at 0 K, for perfectly ordered crystals, without zero-point energy, spin–orbit coupling or a Hubbard U. VASP gives the energies, forces and stresses, and our own optimiser moves the atoms and the cell, with the stress corrected for the finite cutoff.", "caveats": ["The ground state's runs didn't search the filling of the open d or f shell, so a state of lower energy, perhaps with a gap, may have been missed."]}, "notes": ["Yb's 4f electrons are in the valence. Functionals often place such levels poorly, and we haven't tested BEEF-vdW on them."], "caution": "Some of these results are doubtful; see the notes after them.", "values": {"volume_Å3_per_atom": 25.84, "density_g_per_cm3": 3.38, "formation_energy_eV_per_atom": -1.289, "band_gap_eV": 0.0, "magnetic_order": "ferromagnetic", "net_spin_moment_μB_per_formula_unit": 0.99, "largest_atomic_spin_moment_μB": 0.52}, "structure": {"cell": {"a": 6.538, "b": 6.688, "c": 8.673, "beta": 107.41}, "sites": [["K", "2a", 0.2309, 0, 0.4352], ["Yb", "2a", 0.2655, 0.9683, 0.9462], ["Si", "2a", 0.2798, 0.5183, 0.1758], ["S", "2a", 0.0778, 0.5731, 0.9368], ["S", "2a", 0.0858, 0.519, 0.3317], ["S", "2a", 0.4812, 0.2465, 0.7776], ["S", "2a", 0.4693, 0.2534, 0.2003]], "relaxed_in": "BEEF-vdW", "starting_structure": "a measured one from the Crystallography Open Database", "before_relaxation": {"space_group": "P2_1", "cell": {"a": 6.316, "b": 6.557, "c": 8.571, "beta": 108.09}, "sites": [["K", "2a", 0.2301, 0, 0.4358], ["Yb", "2a", 0.2693, 0.9786, 0.9505], ["Si", "2a", 0.2821, 0.5157, 0.174], ["S", "2a", 0.0746, 0.5715, 0.931], ["S", "2a", 0.0833, 0.5148, 0.3298], ["S", "2a", 0.4751, 0.2507, 0.7815], ["S", "2a", 0.4825, 0.2515, 0.2002]]}}, "measured": ["Measured at 298 K: a = 6.316 Å, b = 6.557 Å, c = 8.571 Å and β = 108.09° (Zeitschrift für Kristallographie - New Crystal Structures 220, 293, 2005; COD 8102900). The relaxed volume is 7.2% larger. In the measured cell, the relaxed fractional coordinates put every atom within 0.09 Å of its measured place."], "notes_on_the_results": {"notes": ["Relaxed KYbSiS₄: space group P2_1, 14 atoms in the primitive cell, 25.84 Å³ per atom, 3.38 g/cm³", "Neighbours: K has 8 S at 3.29 to 3.64 Å [1 more S at 4.32 Å]. Yb has 7 S at 2.81 to 2.97 Å. Si has 4 S (1 at 2.11, 2 at 2.13 and 1 at 2.14 Å) [SiS₄ tetrahedron, angles 102 to 115°]. S1 has 1 Si at 2.13 Å, 2 Yb at 2.81 and 2.90 Å and 1 K at 3.29 Å. S2 has 1 Si at 2.11 Å, 1 Yb at 2.81 Å and 3 K (1 at 3.30, 1 at 3.40 and 1 at 3.64 Å). S3 and S4 have 1 Si at 2.13 to 2.14 Å, 2 Yb at 2.83 to 2.97 Å and 2 K at 3.36 to 3.58 Å. The shortest Yb–Si distance is 3.42 Å and K–Si 3.89 Å.", "DFT ends in this structure both from the starting structure and from a learned potential's guess.", "Formation energy: −1.289 eV per atom, from bcc K (space group Im-3m), fcc Yb (space group Fm-3m), Si (space group Fd-3m) and orthorhombic S₈ (space group Fddd).", "Magnetism: undecided, since the lowest states are too close to rank with confidence. One has opposed spins and no net moment, and the results here are for another, which is ferromagnetic, with a net moment of 0.99 μB per formula unit (μ₀M = 0.064 T). The moments within atomic spheres, whose radii are about 0.4 of each atom's shortest bond and so grow with it, are Yb 0.52, S1 0.07, S2 0.05, S3 0.07, S4 0.07 μB.", "This is the lowest state found from 11 collinear starts. On the structure relaxed from parallel spins, rougher runs with fewer k-points give the states these energies in meV per Yb, by the share of Yb–Yb pairs that are opposed: parallel, 0; none at 4.44 Å, none at 5.10 Å and all at 8.19 Å, +0.2; half at 4.44 Å, half at 5.10 Å and half at 8.19 Å, +1.2; none at 4.44 Å, all at 5.10 Å and none at 8.19 Å, +1.5; all at 4.44 Å, all at 5.10 Å and none at 8.19 Å, +2.4. With the full k-points, and relaxed only where that promised a gain, the best other state lies 0.3 meV per Yb higher. The list leaves out further states, from +2.1 up.", "Band gap (BEEF-vdW): none, so it is a metal. The density of states at the Fermi level, averaged over about 0.1 eV, is 0.65 per eV per atom. Its spin polarisation is 81%, in favour of the minority spin. It is on the verge of being a half-metal, and isn't counted as one: the majority spin has a gap of 3.60 eV, with the Fermi level within 0.05 eV of its lower edge."]}, "run_times": {"this_calculation": ["VASP, BEEF-vdW single point, 12 runs (14 atoms): from 1.8 min (72 k-points, light settings) to 24 min (144 k-points, spin-polarised) on 16 vCPUs, summing to 88 min.", "VASP, BEEF-vdW single point, 9 runs (28 atoms, spin-polarised): from 9.8 min (36 k-points, light settings) to 82 min (40 k-points, light settings) on 32 vCPUs, summing to 3.8 h.", "The learned potential PET-OMat, finite-difference Hessian to precondition DFT's relaxation, 3 runs (14 atoms): 9 to 11 s each on 4 vCPUs (Intel Xeon), summing to 30 s.", "VASP, BEEF-vdW relaxation, 3 runs (14 atoms, spin-polarised): from 14 min (24 k-points, 5 steps) to 2.2 h (60 k-points, 12 steps) on 16 vCPUs, summing to 3.0 h.", "VASP, BEEF-vdW single point with band energies (14 atoms, 144 k-points, bands at 190 k-points, spin-polarised): 32 min on 16 vCPUs (AMD EPYC).", "Together these used 201 vCPU-hours."]}}